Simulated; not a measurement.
{"material": "amorphous SiO₂/largely crystalline HfO₂ with an oxide layer of 75% Dy and 25% La", "family": "dipole layers between amorphous silica and largely crystalline hafnia", "design": {"dopant": "La", "codopant": "Dy", "share": 75}, "added_cations_1e14_per_cm2": {"Dy": 5.44, "La": 1.81}, "method": "Learned potentials made this structure. NEP89 quenched the two films, and PET-MAD relaxed them, and then, with every mass set to 25 u, melted the middle of the stack at 5000 K, held it at 3200 K for 4.5 ps, cooled it to 1400 K in 9 ps and then to 100 K, and relaxed it. r²SCAN in our DFT code at 500 eV (PAW, Γ point, dipole correction) then relaxed it for up to 12 steps, towards 0.12 eV/Å. Atoms tagged 0 stayed where the potentials put them, and those tagged 2 moved as one body. The undoped stacks' and crystalline oxides' values were calculated beforehand in our DFT code, with the same PAW files. A threshold shift is the vacuum step of a blank, which is the same stack with a layer of HfO₂, less this stack's. The learned potential is poor for open 4f shells, so it melted Y in place of Dy, and only the DFT relaxation tells the two apart. There Dy is trivalent, with its 4f electrons held in the core, so their levels are left out of the gap.", "check_against_measurements": "This method missed its check: for six elements, differences between mean shifts were 0.32 V off, where 0.25 was allowed and predicting no change gives 0.44. That supports a large change's direction, and not its size. The other quantities are unchecked. Measured with Dy alone, in other stacks: about −0.25 V from a 1 nm cap, of which an unknown share reached the interface (Van Elshocht et al., Journal of Vacuum Science and Technology B 27, 209, 2009).", "limits": "There is no silicon channel, gate metal or fixed charge, and the layer was put at the interface by hand. The potentials have no explicit long-range electrostatics. PET-MAD's energies favour large dipoles more than r²SCAN's do, so it probably exaggerates differences between layers. The slab's free faces can set its gap. The melt's height is fixed by an assumed volume for each oxide, which the added thickness mostly repeats.", "note": "This is one small glass. Its step scatters from glass to glass by 0.6 to 1.2 V, depending on the layer, so only the mean of many is a prediction. A state's shares are as our DFT code divides it among the atoms, and another division would give other shares.", "caution": "Some of these results are doubtful; see the notes after them.", "zero_of_the_shifts": "The blank only adds HfO₂ to HfO₂, which should shift nothing, yet its vacuum step lies 0.26 ± 0.05 V from that of the stack with no layer, for an unknown cause. So the zero of these shifts is unsure by about that much, and those from the blank were mostly more negative than the measured ones.", "threshold_shift_of_all_cells_V": {"mean": -0.403, "standard_error": 0.076, "cells": 128, "mean_from_the_stack_with_no_layer": -0.138}, "r2SCAN": {"vacuum_step_hafnia_less_silica_eV": -0.567, "slab_gap_eV": 3.782, "highest_filled_state_shares": {"Si": 0.0, "O": 0.94, "Hf": 0.03, "Dy": 0.02, "La": 0.0}, "lowest_empty_state_shares": {"Si": 0.0, "O": 0.4, "Hf": 0.6, "Dy": 0.0, "La": 0.0}, "threshold_shift_V": -0.054, "largest_force_left_eV_per_angstrom": 0.674, "dopants": {"Dy": {"effective_coordination_number": 5.44, "oxygen_bond_angstrom": 2.275, "share_of_its_oxygens_on_Si": 0.62, "share_of_its_oxygens_on_Hf": 0.42}, "La": {"effective_coordination_number": 5.04, "oxygen_bond_angstrom": 2.43, "share_of_its_oxygens_on_Si": 0.7, "share_of_its_oxygens_on_Hf": 0.4}}, "Si_O_Si_bridges": 38, "oxygens_on_one_Si": 20, "O_O_bonds": 0}, "structure_from_the_learned_potentials": {"cell_angstrom": [10.5, 10.5, 30.0], "elements": "Si O O Si Si O O O O Si O O O Si O Si O Si O O O O Si O Si Si Si Si O O Si O O O Si Si Si Si O O O O Si O O O Si O O O O O O O O Si O O O O O O O O O Si O Si O Si O Si O O O Hf O O Hf O Hf Hf Hf O O Hf Hf O Hf O O O Hf O Hf O O O O O Hf Hf O O Hf O Hf O O O O O O Hf Hf O O Hf O O O O O Hf O Hf O O O Hf O Hf O O O Hf Hf O O Hf O O O O Dy Dy O O O O O Dy Dy Dy Dy La O O La O O O O O", "tags": "01111010111010101101110001110011001101001000010100111111110111100010000121221121212121122221121111212221221111211112212212112222221221121211212111111111111111111111", "positions_angstrom": [[6.169, 8.598, 8.795], [0.467, 10.367, 12.406], [10.463, 3.319, 10.095], [9.642, 9.473, 12.169], [9.721, 6.676, 12.198], [3.147, 6.063, 7.036], [8.572, 2.657, 16.152], [7.966, 6.501, 6.293], [5.442, 8.039, 10.118], [8.37, 0.883, 14.039], [9.54, 8.12, 17.017], [3.481, 0.656, 8.456], [6.21, 4.389, 12.99], [1.668, 5.991, 7.726], [4.465, 5.62, 14.413], [1.436, 3.488, 6.427], [4.793, 9.403, 12.227], [1.731, 0.866, 12.555], [7.749, 8.847, 8.987], [5.556, 3.998, 17.362], [5.222, 1.019, 10.477], [6.975, 5.802, 18.764], [9.06, 3.06, 6.773], [9.16, 4.525, 7.417], [2.323, 1.757, 8.644], [1.467, 3.364, 10.768], [5.464, 5.402, 18.106], [2.028, 6.395, 10.811], [2.502, 4.258, 5.414], [5.231, 5.897, 5.636], [8.795, 7.851, 9.773], [0.669, 6.885, 11.48], [0.892, 1.212, 9.165], [1.892, 6.64, 9.206], [5.947, 5.857, 13.704], [0.435, 7.316, 17.151], [6.396, 6.218, 6.78], [4.784, 7.884, 11.586], [6.425, 4.864, 7.717], [9.197, 1.808, 7.806], [6.965, 0.814, 14.825], [5.918, 7.503, 7.636], [6.14, 3.351, 7.14], [2.119, 2.193, 7.091], [5.834, 2.175, 8.21], [2.674, 2.869, 9.757], [3.899, 4.96, 6.063], [7.088, 6.382, 14.703], [10.445, 3.09, 5.832], [4.702, 3.563, 6.391], [5.318, 6.652, 17.04], [2.841, 0.397, 11.454], [2.086, 4.809, 11.21], [1.436, 2.437, 12.126], [8.537, 6.777, 11.019], [4.432, 0.445, 11.768], [3.303, 7.211, 11.397], [8.75, 1.477, 10.381], [7.493, 2.953, 6.258], [0.332, 9.157, 19.242], [5.701, 6.986, 12.524], [9.629, 9.019, 10.586], [2.361, 4.753, 17.079], [9.209, 6.753, 8.624], [0.376, 6.528, 6.806], [5.028, 0.92, 8.874], [8.395, 10.289, 12.806], [9.854, 1.72, 9.288], [5.696, 10.062, 8.374], [9.309, 6.097, 7.176], [1.32, 4.409, 7.787], [9.692, 1.54, 16.393], [7.354, 10.107, 22.768], [2.264, 3.651, 14.79], [2.1, 2.371, 24.534], [5.605, 3.742, 23.059], [9.657, 8.075, 13.051], [1.734, 8.35, 17.28], [3.856, 6.326, 24.161], [2.082, 6.222, 20.543], [2.104, 3.741, 23.061], [5.579, 9.671, 18.84], [9.104, 8.993, 23.061], [3.896, 8.435, 18.844], [5.607, 5.181, 24.585], [7.465, 2.19, 20.447], [0.393, 7.506, 20.446], [7.353, 7.581, 22.577], [0.356, 6.328, 24.161], [0.351, 7.58, 22.577], [9.104, 7.622, 24.534], [5.67, 8.768, 20.848], [2.306, 9.832, 18.934], [5.606, 10.431, 24.584], [2.124, 4.769, 19.066], [7.357, 8.486, 18.739], [5.61, 10.44, 17.012], [9.048, 3.522, 20.952], [2.101, 7.621, 24.536], [8.995, 8.695, 20.927], [2.103, 8.992, 23.063], [7.356, 6.327, 24.16], [3.849, 7.58, 22.578], [0.604, 2.335, 16.353], [0.354, 1.078, 24.159], [0.354, 10.105, 22.771], [0.308, 2.29, 20.497], [9.111, 6.242, 20.278], [4.137, 0.399, 19.563], [2.288, 0.732, 14.059], [0.35, 2.329, 22.575], [3.158, 2.951, 18.639], [9.668, 0.506, 15.067], [8.999, 4.731, 18.892], [7.248, 7.23, 20.496], [9.104, 10.431, 24.585], [3.848, 2.329, 22.575], [2.631, 2.69, 16.614], [0.356, 4.857, 22.772], [2.105, 10.43, 24.585], [4.118, 5.574, 19.07], [5.602, 2.372, 24.53], [0.564, 6.392, 18.533], [3.943, 7.208, 20.522], [2.107, 5.179, 24.586], [3.855, 1.078, 24.159], [9.101, 2.372, 24.53], [3.854, 4.856, 22.771], [5.602, 7.622, 24.533], [9.104, 3.743, 23.059], [7.021, 0.574, 19.304], [7.355, 1.079, 24.158], [3.854, 10.105, 22.771], [9.269, 0.966, 20.44], [1.75, 0.981, 20.106], [5.604, 8.993, 23.06], [3.679, 2.134, 20.39], [7.35, 2.332, 22.574], [5.553, 2.89, 20.758], [8.923, 9.892, 19.169], [9.105, 5.181, 24.585], [7.77, 3.14, 18.739], [7.355, 4.858, 22.769], [5.634, 6.238, 20.998], [6.576, 2.134, 16.958], [7.622, 6.963, 16.705], [0.295, 3.688, 18.992], [2.111, 3.489, 20.932], [4.782, 1.397, 13.001], [9.063, 5.323, 16.99], [0.877, 6.596, 15.736], [3.329, 6.762, 15.977], [4.784, 0.055, 14.941], [4.165, 3.418, 13.852], [1.484, 9.801, 15.554], [8.207, 3.478, 11.683], [2.374, 0.495, 17.167], [9.588, 5.243, 12.908], [10.452, 4.444, 15.165], [2.192, 8.722, 20.895], [9.462, 0.598, 17.662], [4.412, 2.178, 15.685], [8.748, 2.336, 13.398], [3.391, 8.799, 15.132]]}, "structure_after_r2SCAN": {"cell_angstrom": [10.5, 10.5, 30.0], "elements": "Si O O Si Si O O O O Si O O O Si O Si O Si O O O O Si O Si Si Si Si O O Si O O O Si Si Si Si O O O O Si O O O Si O O O O O O O O Si O O O O O O O O O Si O Si O Si O Si O O O Hf O O Hf O Hf Hf Hf O O Hf Hf O Hf O O O Hf O Hf O O O O O Hf Hf O O Hf O Hf O O O O O O Hf Hf O O Hf O O O O O Hf O Hf O O O Hf O Hf O O O Hf Hf O O Hf O O O O Dy Dy O O O O O Dy Dy Dy Dy La O O La O O O O O", "tags": "01111010111010101101110001110011001101001000010100111111110111100010000121221121212121122221121111212221221111211112212212112222221221121211212111111111111111111111", "positions_angstrom": [[6.169, 8.598, 8.795], [0.41, 10.302, 12.446], [10.428, 3.288, 10.038], [9.601, 9.412, 12.106], [9.648, 6.622, 12.179], [3.147, 6.063, 7.036], [8.401, 2.059, 16.329], [7.966, 6.501, 6.293], [5.312, 8.082, 10.041], [8.205, 0.641, 13.928], [9.413, 7.702, 16.8], [3.481, 0.656, 8.456], [6.279, 4.334, 12.815], [1.668, 5.991, 7.726], [4.461, 5.534, 14.192], [1.436, 3.488, 6.427], [4.689, 9.402, 12.188], [1.676, 0.83, 12.539], [7.749, 8.847, 8.987], [5.422, 3.683, 16.477], [5.198, 1.025, 10.469], [6.765, 5.178, 18.275], [9.06, 3.06, 6.773], [9.16, 4.525, 7.417], [2.323, 1.757, 8.644], [1.414, 3.328, 10.77], [5.284, 4.932, 17.519], [1.949, 6.366, 10.806], [2.502, 4.258, 5.414], [5.231, 5.897, 5.636], [8.79, 7.844, 9.764], [0.574, 6.849, 11.431], [0.892, 1.212, 9.165], [1.892, 6.64, 9.206], [5.905, 5.81, 13.452], [0.311, 6.877, 16.836], [6.396, 6.218, 6.78], [4.666, 7.89, 11.499], [6.425, 4.864, 7.717], [9.197, 1.808, 7.806], [6.774, 0.579, 14.654], [5.918, 7.503, 7.636], [6.14, 3.351, 7.14], [2.119, 2.193, 7.091], [5.834, 2.175, 8.21], [2.648, 2.863, 9.773], [3.899, 4.96, 6.063], [7.079, 6.364, 14.379], [10.445, 3.09, 5.832], [4.702, 3.563, 6.391], [5.239, 6.357, 16.698], [2.774, 0.429, 11.399], [1.975, 4.786, 11.199], [1.253, 2.369, 12.108], [8.461, 6.814, 11.015], [4.363, 0.479, 11.734], [3.186, 7.23, 11.39], [8.756, 1.414, 10.369], [7.493, 2.953, 6.258], [0.194, 8.507, 18.986], [5.639, 6.948, 12.314], [9.686, 8.985, 10.528], [1.77, 3.971, 16.738], [9.209, 6.753, 8.624], [0.376, 6.528, 6.806], [5.028, 0.92, 8.874], [8.263, 10.173, 12.598], [9.854, 1.72, 9.288], [5.696, 10.062, 8.374], [9.309, 6.097, 7.176], [1.32, 4.409, 7.787], [9.595, 1.022, 16.273], [7.13, 9.347, 22.374], [2.58, 3.206, 14.565], [1.876, 1.611, 24.14], [5.38, 2.983, 22.664], [9.647, 8.035, 13.038], [1.552, 7.972, 16.887], [3.632, 5.566, 23.767], [1.914, 5.488, 20.202], [1.88, 2.981, 22.667], [5.397, 8.944, 18.413], [8.879, 8.233, 22.667], [3.66, 7.785, 18.416], [5.383, 4.421, 24.191], [7.232, 1.465, 20.094], [0.23, 6.802, 20.066], [7.128, 6.821, 22.183], [0.132, 5.568, 23.767], [0.127, 6.82, 22.183], [8.88, 6.862, 24.14], [5.462, 8.046, 20.433], [2.126, 9.231, 18.555], [5.382, 9.671, 24.19], [1.899, 4.077, 18.692], [7.206, 7.84, 18.394], [5.475, 9.585, 16.568], [8.815, 2.775, 20.556], [1.877, 6.861, 24.142], [8.786, 7.962, 20.523], [1.879, 8.232, 22.668], [7.132, 5.568, 23.766], [3.625, 6.82, 22.184], [0.46, 1.79, 15.836], [0.13, 0.318, 23.765], [0.13, 9.345, 22.377], [0.06, 1.567, 20.091], [8.921, 5.517, 19.774], [4.006, -0.24, 19.121], [2.253, 0.509, 14.018], [0.126, 1.569, 22.181], [3.072, 2.367, 18.266], [9.371, -0.001, 14.956], [8.703, 3.991, 18.43], [7.052, 6.515, 20.089], [8.88, 9.671, 24.19], [3.623, 1.569, 22.181], [2.47, 2.014, 16.277], [0.132, 4.097, 22.378], [1.881, 9.67, 24.191], [3.885, 4.989, 18.421], [5.377, 1.612, 24.136], [0.567, 5.927, 18.154], [3.724, 6.521, 20.101], [1.883, 4.42, 24.192], [3.63, 0.318, 23.765], [8.877, 1.612, 24.136], [3.63, 4.096, 22.377], [5.378, 6.862, 24.139], [8.88, 2.983, 22.665], [6.844, -0.031, 18.722], [7.131, 0.319, 23.763], [3.629, 9.345, 22.377], [9.009, 0.231, 20.124], [1.592, 0.316, 19.768], [5.379, 8.233, 22.666], [3.464, 1.447, 20.018], [7.126, 1.572, 22.18], [5.322, 2.164, 20.455], [8.808, 9.192, 18.786], [8.881, 4.421, 24.19], [7.244, 2.62, 18.512], [7.131, 4.098, 22.375], [5.403, 5.518, 20.504], [6.345, 1.416, 16.818], [7.564, 6.509, 16.429], [0.036, 3.014, 18.633], [1.864, 2.778, 20.532], [4.717, 1.368, 12.991], [9.0, 4.837, 16.65], [0.795, 6.211, 15.415], [3.227, 6.587, 15.733], [4.606, -0.399, 14.619], [4.685, 3.243, 14.31], [1.22, 9.408, 15.168], [8.212, 3.368, 11.715], [2.161, -0.044, 16.854], [9.544, 5.15, 12.805], [10.629, 4.016, 14.912], [2.033, 7.994, 20.523], [9.757, 0.075, 17.561], [4.352, 1.466, 15.729], [8.683, 2.139, 13.476], [3.127, 8.425, 14.71]]}, "notes_on_the_results": {"known_limit": "Where our DFT code holds a lanthanide's 4f shell in the core, it uses pslibrary's PAW files with an added f projector. That projector was set by agreement with VASP, so a repeat in VASP isn't wholly independent. "}, "run_times": ["melt and quench of 2 cells with the learned potential PET-MAD, 64 runs (164 atoms): 2,496 to 7,906 s each on 4 vCPUs (AMD EPYC, Intel Xeon).", "r²SCAN relaxation in our DFT code, 128 runs (164 atoms): 144 to 1,318 s each on 16 vCPUs (AMD EPYC, Intel Xeon).", "HSE06 single point in our DFT code, 4 runs (164 atoms): 440 to 667 s each on 16 vCPUs (AMD EPYC)."]}